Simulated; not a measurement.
{"formula": "K3PrTb2Se6", "space_group": "C2/m", "property": "band gap", "method": {"name": "HSE06, without phonons or spin–orbit coupling", "program": "our DFT code", "known_error": "In our tests on six semiconductors with 4f electrons in the core, HSE06's gap was narrower than the measured one, mostly an edge of absorption, by 0.35 eV on average and by up to 0.6."}, "notes": ["HSE06's band edges were sought on its k-mesh, at points where the ground state's bands lie at or near their edges, and where its own levels pointed to a narrower gap. So a place that symmetry doesn't fix is usually taken from those bands, and is only rough.", "Real 4f levels can lie within the gap, and absorb light below it.", "Coordinates of k are in the reciprocal axes of the conventional cell.", "The remaining notes are on the crystal's structure and ground state.", "Pr and Tb are calculated as trivalent, with their 4f electrons held in the core, so those moments and levels are left out. Their PAW files are pslibrary's, regenerated with an added f projector that was set by agreement with VASP."], "structure": {"cell": {"a": 7.344, "b": 12.72, "c": 7.95, "beta": 107.95}, "sites": [["K", "2a", 0, 0, 0], ["K", "4g", 0, 0.3353, 0], ["Pr", "2d", 0, 0.5, 0.5], ["Tb", "4h", 0, 0.167, 0.5], ["Se", "4i", 0.2277, 0, 0.7105], ["Se", "8j", 0.2416, 0.3288, 0.7111]], "relaxed_in": "r²SCAN+rVV10", "starting_structure": "a calculated one from the Alexandria database"}, "values": {"band_gap_eV": 2.66, "gap_type": "indirect", "valence_top_at": "Γ", "conduction_bottom_at": "zone-boundary point k = (0, 1, 0)", "least_direct_gap_eV": 3.14, "least_direct_gap_at": "near k = (0, 0.85, 0)"}, "ground_state": {"method": "r²SCAN+rVV10", "program": "our DFT code", "energy_above_hull_meV_per_atom": 3, "band_gap_eV": 2.19, "magnetic_order_without_4f_moments": "none"}, "run_times": {"this_property": ["Our DFT code, HSE06 single point with band energies (12 atoms, 3×3×3 k-mesh, bands at 7 k-points): 3.8 min on 16 vCPUs (Intel Xeon)."]}}